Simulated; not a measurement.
{"formula": "Mn4AuSiC2", "space_group": "P-6m2", "property": "electric field gradients and quadrupole couplings", "method": {"name": "r²SCAN", "program": "dft", "known_error": "These runs use the DFT code's usual PAW data, as the ground state did."}, "notes": ["The gradients are for atoms at rest. Vzz is the tensor's principal value of largest size. A coupling is the size of eQVzz/h, for the isotope's tabulated quadrupole moment Q (Stone, IAEA, INDC(NDS)-0833, 2021). A site's number counts its element's sites in the structure's order.", "Spin–orbit coupling is left out, which can move the gradients at and beside Au. In our tests it moved some heavy elements' by next to nothing, and Bi's in Bi₂Se₃ by over half.", "The gradients are those of the magnetic state, whose order, uneven filling of the orbitals or slight distortion can give a site a gradient or an asymmetry that the structure's symmetry forbids. Where it makes a site's atoms differ, the largest is given. An NQR line leaves out the hyperfine field of that order, which would split it.", "The remaining notes are on the crystal's structure and ground state.", "r²SCAN can give a metal moments that are too large, or that the real one lacks, and can choose the wrong order."], "caution": "Some of these results are doubtful; see the notes after them.", "structure": {"cell": {"a": 2.884, "c": 12.611}, "sites": [["Mn", "2g", 0, 0, 0.3495], ["Mn", "2h", "1/3", "2/3", 0.1764], ["Au", "1a", 0, 0, 0], ["Si", "1d", "1/3", "2/3", 0.5], ["C", "2i", "2/3", "1/3", 0.2605]], "relaxed_in": "r²SCAN", "starting_structure": "a calculated one from the Open Quantum Materials Database"}, "values": {"sites": {"Mn1": {"Vzz_1e21_V_per_m2": -2.78, "asymmetry": 0.0, "isotope": "55Mn", "quadrupole_coupling_size_MHz": 22.2, "highest_NQR_line_MHz": 6.65}, "Mn2": {"Vzz_1e21_V_per_m2": 0.45, "asymmetry": 0.0, "isotope": "55Mn", "quadrupole_coupling_size_MHz": 3.57, "highest_NQR_line_MHz": 1.07}, "Au": {"Vzz_1e21_V_per_m2": -12.9, "asymmetry": 0.0, "Vzz_axis": "along c", "isotope": "197Au", "quadrupole_coupling_size_MHz": 171, "highest_NQR_line_MHz": 85.3}, "Si": {"Vzz_1e21_V_per_m2": -6.54, "asymmetry": 0.0}, "C": {"Vzz_1e21_V_per_m2": 0.34, "asymmetry": 0.0}}}, "ground_state": {"method": "r²SCAN", "program": "dft", "energy_above_hull_meV_per_atom": 158, "magnetic_order": "antiferromagnetic"}, "notes_on_the_results": {"notes": ["By Löwdin's projections in the DFT code, Au's d orbitals hold 9.68 electrons, and dxy + dx²−y² − (dxz + dyz)/2 − dz² is +0.04, with z along the axis of Vzz. These counts move charge from anions to cations, so they compare only between sites with like neighbours, and to about 0.03 electron. A positive imbalance makes Vzz more positive, but uneven p orbitals, which aren't counted, often outweigh it.", "The gradient at Au is less sure than the known error says. Those of linear gold(I) were 11 to 38% too small, and those of square-planar gold(III) up to 1.9 mm/s off, most of all where the measured one is near zero.", "At Mn1, Mn2, Si and C, a coarser mesh of k-points may change the gradient by up to a quarter, or by 0.04 × 10²¹ V/m² where it is small."]}, "run_times": {"this_property": ["r²SCAN single point with electric field gradients (16 atoms, 1,452 k-points, spin-polarised): 5.3 min on 4 vCPUs (Intel Xeon).", "r²SCAN single point with electric field gradients on a coarser k-mesh as a check (16 atoms, 578 k-points, spin-polarised): 2.4 min on 4 vCPUs (Intel Xeon).", "r²SCAN single point (16 atoms, 578 k-points, spin-polarised): 66 s on 16 vCPUs (AMD EPYC).", "Together these used 49 vCPU-minutes."]}}